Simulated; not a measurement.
{"formula": "Ca7Bi3O2", "space_group": "Cmmm", "property": "orbital make-up of the electronic states", "method": {"name": "r²SCAN+rVV10, with Löwdin's projections of the states", "program": "our DFT code", "known_error": "In our tests on 61 crystals, our DFT code and VASP agreed within 0.05 eV on a centre and 1 point on a share nine times in ten, but another choice of orbitals often changes a share by 10 to 60% of itself, and typically moves a centre by 0.1 eV, or by 0.3 for an early metal's d and 0.7 for a metal's p."}, "notes": ["Our DFT code projects the states on free atoms' orbitals, made orthogonal by Löwdin's method, and our own script averages over energy, so counts and shares are approximate.", "A shell's centre is the mean energy of the middle 80% of its filled states, over all its element's atoms, and its marks are the means around their 10% and 90% points. Its count includes its share of the bonds, so a formally empty shell has one too.", "What a shell has below the lowest energy that is counted, as in the 2s bands of N, O and F, is left out, so its count can be short.", "Energies are from the Fermi level, and states are counted down to −12 eV, or −17 for Bi 6s. A shell may have gaps between its marks, so its centre is a mean and needn't be a level. Weight in a distant band can pull a mark far out, and the centre too.", "Densities of states are of both spins, and are converged to about 5%, except beside narrow peaks and in dips. Those at the Fermi level are averaged over about 0.1 eV, so beside a steep edge they take in its tail.", "The rest of the states lies in shells that aren't named, such as most elements' outer s, or in no orbital, as between the atoms. Most metals' empty p shells aren't projected on, so their neighbours' counts and shares take in part of that weight.", "The empty d shell of Ca is projected on for the shares, and not for the counts.", "The d shell of Ca is wide enough to take in part of the neighbours' states, so its weight at the Fermi level can be too high.", "These states are calculated without spin–orbit coupling, which would split Bi 6p."], "values": {"filled_shells": {"Bi 6s": {"electrons_per_atom": 1.8, "centre_eV": -11.78, "lower_mark_eV": -12.2, "upper_mark_eV": -10.7}, "Bi 6p": {"electrons_per_atom": 4.8, "centre_eV": -3.31, "lower_mark_eV": -4.4, "upper_mark_eV": -2.2}, "O 2p": {"electrons_per_atom": 5.4, "centre_eV": -5.83, "lower_mark_eV": -6.3, "upper_mark_eV": -5.0}}, "states_at_the_fermi_level_per_eV_per_atom": 0.32, "mean_states_per_eV_per_atom_in_ranges_from_the_fermi_level": {"−1.5 to 0 eV": 0.056, "−0.3 to 0 eV": 0.22, "0 to 0.3 eV": 0.46, "0 to 1.5 eV": 0.97}, "shares_at_the_fermi_level_percent": {"Ca 3d": 71, "Bi 6p": 4, "O 2p": 1, "Bi 6s": 1, "the rest": 22}, "states_at_the_fermi_level_per_eV_per_atom_of_its_element": {"Ca 3d": 0.39, "Bi 6s": 0.016, "Bi 6p": 0.052, "O 2p": 0.025}}, "structure": {"cell": {"a": 4.802, "b": 26.318, "c": 4.657}, "sites": [["Ca", "2a", 0, 0, 0], ["Ca", "4i", 0, 0.1985, 0], ["Ca", "4i", 0, 0.4054, 0], ["Ca", "4j", 0, 0.0957, 0.5], ["Bi", "2c", 0.5, 0, 0.5], ["Bi", "4j", 0, 0.3165, 0.5], ["O", "4i", 0, 0.0897, 0]], "relaxed_in": "r²SCAN+rVV10", "starting_structure": "a calculated one from the Alexandria database"}, "ground_state": {"method": "r²SCAN+rVV10", "program": "our DFT code", "energy_above_hull_meV_per_atom": 114, "magnetic_order": "none"}, "notes_on_the_results": {"notes": ["Within 1.5 eV of the Fermi level the density of states, per eV and atom and averaged over about 0.1 eV, is highest (1.31) at +0.80 eV. Unaveraged, it is under 0.002, as in a gap or a very light band, from about −1.58 to −0.78 eV."]}, "run_times": {"this_property": ["Our DFT code, r²SCAN+rVV10 single point with density of states, 2 runs (12 atoms, 8×8×8 k-mesh, 14×14×14 k-mesh for the density of states): 83 to 87 s each on 16 vCPUs (AMD EPYC).", "Of these, the runs added for the analysis of the shells (methods run: r²SCAN+rVV10) used 22 vCPU-minutes.", "Of these, the runs added for the analysis of the Fermi level (methods run: r²SCAN+rVV10) used 23 vCPU-minutes.", "A calculation may also rest on runs that weren't added for it."]}}